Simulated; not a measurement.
{"formula": "IrAsTe4", "space_group": "P2/m", "property": "electric field gradients and quadrupole couplings", "method": {"name": "r²SCAN+rVV10", "program": "dft", "known_error": "These runs use's own PAW data, which differ from the ground state's."}, "notes": ["The gradients are for atoms at rest. Vzz is the tensor's principal value of largest size. A coupling is the size of eQVzz/h, for the isotope's tabulated quadrupole moment Q (Stone, IAEA, INDC(NDS)-0833, 2021). A site's number counts its element's sites in the structure's order.", "Spin–orbit coupling is left out, which can move the gradients at and beside Ir and Te. In our tests it moved some heavy elements' by next to nothing, and Bi's in Bi₂Se₃ by over half."], "caution": "Some of these results are doubtful; see the notes after them.", "structure": {"cell": {"a": 5.519, "b": 3.996, "c": 7.005, "beta": 91.43}, "sites": [["Ir", "1a", 0, 0, 0], ["As", "1f", 0, 0.5, 0.5], ["Te", "2m", 0.2743, 0, 0.315], ["Te", "2n", 0.2613, 0.5, 0.8556]], "relaxed_in": "r²SCAN+rVV10", "starting_structure": "a calculated one from the Open Quantum Materials Database"}, "values": {"sites": {"Ir": {"Vzz_1e21_V_per_m2": 5.13, "asymmetry": 0.91, "Vzz_axis": "at 71° to its shortest bond (to Te)", "isotope": "191Ir", "quadrupole_coupling_size_MHz": 101, "highest_NQR_line_MHz": 57.2}, "As": {"Vzz_1e21_V_per_m2": 5.53, "asymmetry": 0.98, "isotope": "75As", "quadrupole_coupling_size_MHz": 41.6, "highest_NQR_line_MHz": 23.9}, "Te1": {"Vzz_1e21_V_per_m2": -14.5, "asymmetry": 0.06}, "Te2": {"Vzz_1e21_V_per_m2": 15.8, "asymmetry": 0.42}}}, "ground_state": {"method": "r²SCAN+rVV10", "program": "dft", "energy_above_hull_meV_per_atom": 99, "magnetic_order": "none"}, "notes_on_the_results": {"notes": ["By Löwdin's projections in the DFT code, Ir's d orbitals hold 8.10 electrons, and dxy + dx²−y² − (dxz + dyz)/2 − dz² is −0.04, with z along the axis of Vzz. These counts move charge from anions to cations, so they compare only between sites with like neighbours, and to about 0.03 electron. A positive imbalance makes Vzz more positive, but uneven p orbitals, which aren't counted, often outweigh it.", "The gradient at Ir is less sure than the known error says.", "At As, Te1 and Te2, a coarser mesh of k-points may change the gradient by up to a quarter, or by 0.04 × 10²¹ V/m² where it is small.", "Where the asymmetry is near 1, Vzz's sign and axis say little."]}, "run_times": {"this_property": ["r²SCAN+rVV10 single point with electric field gradients (6 atoms, 2,640 k-points): 94 s on 16 vCPUs (Intel Xeon).", "r²SCAN+rVV10 single point with electric field gradients on a coarser k-mesh as a check (6 atoms, 1,200 k-points): 2.1 min on 4 vCPUs (Intel Xeon).", "r²SCAN+rVV10 single point (6 atoms, 576 k-points): 16 s on 16 vCPUs (Intel Xeon).", "Together these used 38 vCPU-minutes."]}}